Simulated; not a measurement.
{"formula": "Y3CTe2", "space_group": "C2/c", "property": "orbital make-up of the electronic states", "method": {"name": "r²SCAN+rVV10, with Löwdin's projections of the states", "program": "our DFT code", "known_error": "In our tests on 61 crystals, our DFT code and VASP agreed within 0.05 eV on a centre and 1 point on a share nine times in ten, but another choice of orbitals often changes a share by 10 to 60% of itself, and typically moves a centre by 0.1 eV, or by 0.3 for an early metal's d and 0.7 for a metal's p."}, "notes": ["Our DFT code projects the states on free atoms' orbitals, made orthogonal by Löwdin's method, and our own script averages over energy, so counts and shares are approximate.", "A shell's centre is the mean energy of the middle 80% of its filled states, over all its element's atoms, and its marks are the means around their 10% and 90% points. Its count includes its share of the bonds, so a formally empty shell has one too.", "Energies are from the Fermi level, and states are counted down to −17 eV. A shell may have gaps between its marks, so its centre is a mean and needn't be a level. Weight in a distant band can pull a mark far out, and the centre too.", "Densities of states are of both spins, and are converged to about 5%, except beside narrow peaks and in dips. Those at the Fermi level are averaged over about 0.1 eV, so beside a steep edge they take in its tail.", "The rest of the states lies in shells that aren't named, such as most elements' outer s, or in no orbital, as between the atoms. Most metals' empty p shells aren't projected on, so their neighbours' counts and shares take in part of that weight.", "The d shell of Y is wide enough to take in part of the neighbours' states, so its weight in the filled states and at the Fermi level can be too high.", "These states are calculated without spin–orbit coupling, which would split Te 5p."], "values": {"filled_shells": {"Y 4d": {"electrons_per_atom": 2.0, "centre_eV": null, "lower_mark_eV": null, "upper_mark_eV": -0.7}, "C 2p": {"electrons_per_atom": 3.4, "centre_eV": -2.26, "lower_mark_eV": -3.0, "upper_mark_eV": -1.8}, "Te 5s": {"electrons_per_atom": 1.6, "centre_eV": -12.46, "lower_mark_eV": -13.0, "upper_mark_eV": -11.5}, "Te 5p": {"electrons_per_atom": 4.5, "centre_eV": -4.1, "lower_mark_eV": null, "upper_mark_eV": -2.5}}, "states_at_the_fermi_level_per_eV_per_atom": 0.38, "mean_states_per_eV_per_atom_in_ranges_from_the_fermi_level": {"−1.5 to 0 eV": 0.12, "−0.3 to 0 eV": 0.3, "0 to 0.3 eV": 0.44, "0 to 1.5 eV": 0.54}, "shares_at_the_fermi_level_percent": {"Y 4d": 83, "Te 5p": 7, "C 2p": 4, "the rest": 6}, "states_at_the_fermi_level_per_eV_per_atom_of_its_element": {"Y 4d": 0.62, "C 2p": 0.098, "Te 5s": 0.005, "Te 5p": 0.075}}, "structure": {"cell": {"a": 13.564, "b": 5.919, "c": 7.743, "beta": 106.55}, "sites": [["Y", "4e", 0, 0.0459, 0.25], ["Y", "8f", 0.1241, 0.4998, 0.5622], ["C", "4e", 0, 0.4654, 0.25], ["Te", "8f", 0.1794, 0.0002, 0.0897]], "relaxed_in": "r²SCAN+rVV10", "starting_structure": "a calculated one from the Alexandria database"}, "ground_state": {"method": "r²SCAN+rVV10", "program": "our DFT code", "energy_above_hull_meV_per_atom": 64, "magnetic_order": "none"}, "notes_on_the_results": {"notes": ["Part of Y 4d lies far down, among the s bands, which pull its lower mark down to −9.3 eV, and can pull its centre too, which comes out at −3.40 eV, so neither is given as a value.", "Part of Te 5p lies far down, among the s bands, which pull its lower mark down to −5.5 eV, so that isn't given as a value.", "Within 1.5 eV of the Fermi level the density of states, per eV and atom and averaged over about 0.1 eV, is highest (0.76) at the upper end of that range. Unaveraged, it is under 0.002, as in a gap or a very light band, from about −1.33 to −0.98 eV."]}, "run_times": {"this_property": ["Our DFT code, r²SCAN+rVV10 single point with density of states (12 atoms, 245 k-points, 1,296-point k-mesh for the density of states): 67 s on 16 vCPUs (AMD EPYC)."]}}